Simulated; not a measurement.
{"film": "amorphous In–Zn oxide (In:Zn = 1:3)", "defect": "one H in an oxygen vacancy", "method": "Plane-wave PAW DFT in VASP 6.6.1, with the potentials In_d, Ga_d_GW, Zn, O and H, at 450 eV, in a periodic amorphous cell of about 72 metal atoms, made self-consistent at the one k-point (¼, ¼, ¼). Each run begins with a rough one in PBEsol, which in a charged cell gives a BRMIX warning, as it starts from neutral atoms. Every run is a single point at a structure that r²SCAN relaxed in our DFT code, in a cell that a learned potential had quenched. A defect's structure is a minimum from a search about one site. It needn't be the lowest there, nor its charge the stable one. The cell has one defect for about 100 O, and a uniform background cancels any charge. Its O are matched to the perfect film's by the least movement, which also names any vacant site, and a distance from the defect is from the nearest of that site and its H. r²SCAN and LAK are meta-GGAs, and HSE06 is a screened hybrid. A shift is a core electron's binding energy, as XPS sees it, less its element's mean in the perfect cell. An initial-state shift has no hole, and is that of the depth of r²SCAN's 1s level, for the metals too. A shift with the hole comes from the cost in total energy of taking an electron from one atom's O 1s, In 3d, Ga 2p or Zn 2p shell and out of the cell, while the valence electrons relax, without spin, and the atoms and the other core electrons are held. That cost less the 1s level's depth is set against its mean over eight O, or two atoms of that metal, drawn at random from the perfect cell, and the difference is added to the initial-state shift. A defect's cell is aligned with the perfect one on the levels of the half of the atoms that lie furthest from the defect. The atoms described are any hydroxyl's O, the nearest metal to any H on metal and, where electrons are trapped, the nearby metal or pair of metals whose spheres gain most s electrons in r²SCAN. Beside an H, those must also match the metals that hold the electrons in our DFT code. If that leaves no O or no metal, the most changed one is added, which is that within 4 Å whose 1s level the defect moves most, up or down. In, Ga and Zn count as bonded to O within 2.65, 2.35 and 2.5 Å, and to H within 2.45, 2.2 and 2.25, and H to O within 1.3.", "film's_making": "The film is modelled by 7 cubic, periodic and stoichiometric cells of 153 atoms, with no surface and no hydrogen of their own. A learned potential cooled each from a melt, at 30 K/ps from 1,900 to 700 K, at no pressure. Most compositions were cooled more slowly, but those like this one then tend to crystallise. 3 more of this film's cells were dropped for beginning to crystallise. r²SCAN relaxed the cells to zero pressure, though a cube keeps a shear stress of about 1 GPa, and aged them: it put a vacancy (neutral, and +2) or a proton at each O, or a hydride beside each metal atom, relaxed, undid that and relaxed again, and kept any form that was over 0.04 eV lower with no O–O or metal–metal bond. A wider search can still find lower ones. A sputtered or ALD film isn't made so, and its structure may differ.", "known_errors": "An initial-state shift can have the wrong sign beside a defect: in our first 450 or so defects, r²SCAN's hole added 0.4 to 1.0 eV at a hydroxyl, and took 0.3 to 1.0 eV from a metal with trapped electrons, 0.2 ± 0.1 from a hydride's metal and 0.1 ± 0.2 from an O beside a vacancy. Beside a charged defect that was alone, with no free carriers, the shifts would be roughly 0.2 eV higher for each positive charge and lower for each negative one, which can be 100% of them, and that isn't added. The few drawn atoms leave the zero of the shifts with a hole unsure by about 0.04 eV, or 8% of a shift of 0.5 eV. In five defects' cells, a cutoff of 600 eV or four k-points moved r²SCAN's shifts by at most 0.01 eV, or 2% of their mean size. Between gases, such shifts were within about 5% of those of PySCF with all electrons, though each metal had only two or three gases. No larger cell was tried, and no second code has repeated a film.", "lab_check": "Against hydroxyls' measured O 1s shifts in eight crystalline hydroxides and oxyhydroxides, r²SCAN's were 14% (0.16 eV) off on average, mostly too small, which passes our bar of 25%. LAK's and HSE06's were 12% off. In amorphous InGaZnO₄, ZnGa₂O₄ and ZnAl₂O₄, seven separations of O 1s from a metal's line, less the same in that metal's own oxide, were 92% (0.23 eV) off in r²SCAN, which misses that bar, though the sources themselves scatter by 0.1 to 0.3 eV. The shifts of metal–metal bonds in GaSe and InSe had the right sign and were 33% too small, but are too few for a test. No shift at a vacancy or a hydride was checked.", "series": "XPS shifts: single H atoms in oxygen vacancies in amorphous In–Zn oxide (In:Zn = 1:3)", "cell": {"name": "cell 2, site 141", "atoms_with_no_defect": "In18 Zn54 O81", "side_Å": 12.27, "film's_density_g/cm³": 6.03}, "charge": "+1", "hydrogen_is": "H on metal", "metals_about_the_vacant_site_in_the_perfect_film": "InZn3", "atoms_within_4_Å_of_the_defect_or_described_below,_by_their_numbers_in_this_cell,_xyz_in_Å": "the vacant site: 0.24 -0.31 0.03; H 152: 0.00 0.00 0.00; Zn 56: 0.32 1.54 0.61; Zn 32: -1.78 -0.24 -0.05; In 6: 1.66 -0.22 -1.81; Zn 18: 1.14 -2.14 1.27; O 136: 2.66 -0.99 -0.13; O 143: -2.07 -0.40 1.91; O 91: -2.45 1.21 -1.11; O 90: 0.47 -1.86 -2.58; Zn 61: 2.90 0.04 1.54; O 137: 0.10 3.06 -0.56; O 128: 2.17 1.81 1.34; O 120: 0.50 1.15 -3.00; O 133: -0.53 2.52 2.10; O 150: -2.83 -1.65 -0.93; O 142: 2.14 -1.35 2.70; Zn 30: -1.36 0.93 3.12; O 76: -0.38 -3.05 2.20; Zn 34: 0.78 -3.45 -1.56; O 77: 2.78 1.71 -1.51; O 86: 1.45 -3.69 0.24; Zn 57: -1.48 1.34 -3.04; Zn 31: -1.90 3.03 -0.70; In 15: -1.75 -2.18 -2.69; O 121: -1.20 -3.80 -1.20; In 5: 1.23 3.02 -2.31", "atoms": [{"line": "O 1s of atom 136", "is": "the most changed O within 4 Å", "neighbours_(and_how_many_O_each_metal_has)": "Zn at 1.97 Å (4 O), Zn at 1.98 Å (4 O), In at 2.09 Å (5 O), Zn at 2.37 Å (4 O)", "from_the_defect_Å": 2.52, "in_the_perfect_film": "Zn at 1.89 Å (4 O), Zn at 1.93 Å (4 O), In at 2.10 Å (6 O)", "moved_from_there_Å": 0.56, "initial-state_shift_in_r²SCAN_eV": 0.24, "of_which_the_change_from_the_perfect_film_eV": 0.77, "shift_with_the_hole_eV": {"r²SCAN": 0.12, "LAK": 0.13, "HSE06": 0.14}}, {"line": "Zn 2p of atom 56", "is": "the nearest metal to an H on metal", "neighbours": "O at 1.93, 1.98 and 2.00 Å; H at 1.69 Å; nearest metal Zn at 2.83 Å", "from_the_defect_Å": 1.69, "in_the_perfect_film": "O at 1.95, 1.95, 2.00 and 2.02 Å; nearest metal Zn at 2.90 Å", "moved_from_there_Å": 0.09, "initial-state_shift_in_r²SCAN_eV": 0.94, "of_which_the_change_from_the_perfect_film_eV": 0.77, "shift_with_the_hole_eV": {"r²SCAN": 0.6, "LAK": 0.59, "HSE06": 0.59}}], "other_atoms_within_4_Å": {"columns": "the atom (and its neighbours), its distance from the defect in Å, its initial-state shift in r²SCAN, and the change in that from the perfect film, in eV", "rows": ["Zn 32 (3 O and 1 H, was 4 O) 1.79 0.87 0.78", "In 6 (5 O, was 6 O) 2.32 0.26 0.37", "Zn 18 (4 O) 2.39 0.48 0.62", "O 143 (InZn3) 2.84 0.35 0.13", "O 91 (Zn4) 2.95 -0.04 0.01", "O 90 (In3Zn) 3.04 0.12 0.07", "Zn 61 (4 O) 3.08 -0.05 0.30", "O 137 (InZn3) 3.11 -0.17 0.01", "O 128 (InZn3) 3.13 0.32 0.18", "O 120 (In2Zn2) 3.25 0.09 0.16", "O 133 (InZn4) 3.32 -0.48 0.01", "O 150 (InZn3) 3.40 0.08 0.06", "O 142 (InZn3) 3.44 0.29 0.21", "Zn 30 (4 O) 3.52 -0.23 0.01", "O 76 (Zn4) 3.55 0.23 0.13", "Zn 34 (4 O) 3.55 -0.13 0.10", "O 77 (In3Zn) 3.59 -0.17 0.19", "O 86 (Zn4) 3.59 -0.21 0.15", "Zn 57 (5 O) 3.64 -0.21 0.01", "Zn 31 (4 O) 3.64 -0.14 -0.02", "In 15 (6 O, was 5 O) 3.85 0.19 -0.03", "O 121 (InZn4) 3.98 -0.13 0.01", "In 5 (5 O) 4.00 0.04 0.10"]}, "initial-state_shifts_in_r²SCAN_of_the_cell's_80_O": {"mean_change_from_the_perfect_film_of_the_14_within_4_Å_eV": 0.15, "greatest_eV": {"here": 0.6, "at_the_same_sites_in_the_perfect_film": 0.58}, "number_over_+0.8_eV": {"here": 0, "at_the_same_sites_in_the_perfect_film": 0}}, "rough_addition_to_the_shifts_beside_the_defect_if_it_were_alone,_with_no_background_or_free_carriers,_as_a_point_charge_in_the_film's_calculated_static_permittivity_eV": 0.2, "mean_seconds_for_one_hole_on_16_vCPUs,_with_the_last_two_starting_from_r²SCAN's_orbitals": {"the start in PBEsol": 170, "r²SCAN": 304, "LAK": 483, "HSE06": 1904}, "run_times": ["r²SCAN ground state, with core levels and field gradients, in VASP, 2 runs (153 atoms): 330 to 607 s each on 16 vCPUs (Intel Xeon).", "single points with a core hole in r²SCAN, then LAK, then HSE06, in VASP, 2 runs (153 atoms): 2,154 to 3,572 s each on 16 vCPUs (AMD EPYC).", "LAK ground state, with core levels and field gradients, in VASP (153 atoms): 533 s on 16 vCPUs (AMD EPYC).", "HSE06 ground state, with core levels and field gradients, in VASP (153 atoms): 2,608 s on 16 vCPUs (AMD EPYC)."]}